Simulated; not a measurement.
{"defect": "a dangling bond on Si, backed by three Si", "passivant": "O", "place": "0.9 Å into the Si from interface 1, the upper (001) face of Si under Al₂O₃", "stack": "Al₂O₃ on Si(001)", "series": ["one dangling bond's passivants (at H108, a dangling bond on Si, backed by three Si) in a stack of Al₂O₃ on Si(001), by the passivant", "O on the dangling bonds in a stack of Al₂O₃ on Si(001)"], "model": "The clean cell has 255 atoms and is 10.9 × 10.9 Å in the plane. It repeats 17 Å of Si and 15 Å of amorphous Al₂O₃, with no vacuum. The cell is a periodic stack of 17 Å of Si(001), at its own r²SCAN lattice in the plane, and 15 Å of amorphous Al₂O₃, of about 3.2 g/cm³. The channel's two faces have 24 Si–O and 4 Si–H bonds, and 2 Si–Si between their own atoms. The film has just enough oxygen to close every shell. The learned potentials NEP89 and PET-MAD melted the film and cooled it over about 110 ps, with restraints that kept the faces' chosen bonds, the layers and a small dipole, and kept it from crystallising. It was chosen from several such quenches for a clean gap and a weak field in the channel, in r²SCAN. r²SCAN made and undid 12 defects in it, to let it settle, and relaxed its atoms and its period. A real interface has many local structures, and this is only one model. The disorder of so small a cell leaves a built-in field of about 0.7 V/nm in the film, in HSE06, which shifts its levels with depth.", "method": "Plane-wave PAW DFT in our DFT code, with waves that fade out about a cutoff of 510 eV and end at 561, the one k-point (¼, ¼, ¼) and 0.01 eV of Gaussian smearing. The meta-GGA r²SCAN and the screened hybrid HSE06 each relaxed all the atoms, at a fixed lattice. The learned potential PET-MAD, which knows no charge, relaxed 12 starts of the bare defect and 42 with the passivant, and proposed their forms. Rough neutral single points, and then the relaxed states' orbitals, suggested which charges could be stable with the Fermi level between about -1.6 and 2.7 eV on HSE06's scale below. No charge past ±4 was tried, nor past ±2 in a cell that differs from the clean one only by an O atom or an added H. r²SCAN relaxed the likeliest forms, and any that were built by rule, with the charge +1, 0 or −1 when bare and 0 or −1 with the passivant. In each charge that the passivated one held, it also relaxed any new form among the lowest two that another learned potential found from those forms and 32 or more distortions. For the passivated defect that search had two rounds, whose starts and forms are counted together, repeats included. The second had more and other distortions, and handed up to twice as many forms to r²SCAN. HSE06 relaxed the lowest of them, and further starts. Each charge's lowest state was then solved again with a free spin and a search for lower electronic states. A charge counts only if it stays at the defect, and its periodic images are removed by this study's own solution of Komsa and Pasquarello's model for layered dielectrics. The single points are only of the charges that HSE06 holds. So small a cell can't show a shallow level. A layer's band edges are calculated apart, in the same functional on a k-mesh, and lined up by the potential at its inner atoms. They are the bulk material's, and lack a thin layer's confinement, though a monolayer's are those of the lone sheet. A crystal's have r²SCAN's shift from spin–orbit coupling, which nothing else has, and a glass's lie in the tails of its bands. No energy has vibrations or temperature.", "known_errors": "Against 10 measured activation energies of H₂'s reaction with dangling bonds and of the H's loss, with zero-point terms, HSE06 was 0.35 eV off on average (16% of their size). That missed our marks, but beat predicting no change between like cases. The others' mean misses were: HISS 0.36 eV (17%), r²SCAN 0.39 eV (18%). At the Si and Ge of a channel, its barriers counted from H₂ in the gas were on average 0.33 eV too low (21%), and its energies to free an H atom 0.48 eV too high (18%). Some of the measured barriers count from H₂ dissolved in the oxide, which could move that first error by 0.1 eV (6%) either way. Those are all in Si, SiGe, SiC or SiO₂, and no other material's, passivant's or step's energy was checked. r²SCAN's anharmonic X–H stretches were on average 2.6% from 12 measured ones, some of them on free surfaces. That failed our check, as it did no better between like cases than predicting no change. Against 10 measured levels of dangling bonds at Si and SiC under SiO₂, HSE06 was 0.58 eV off on average (28% of the gap). That failed our check, as it did no better between like cases than predicting no change. On Si its +1/0 levels were on average 0.31 eV too low (28%), and its 0/−1 levels 0.13 eV too high (12%). On SiC those of a C adatom over a second-layer C, which may not be the measured centre, were 2.01 eV too high (62%). Against 46 measured levels of main-group defects in bulk crystals, placed in the middle of such stacks' channels, HSE06 gave a value for 43, and was 0.13 eV off on average (7% of the gap). That missed our marks, but beat predicting no change between like cases. Against 24 measured levels of transition metals placed likewise, HSE06 was 0.18 eV off on average (13% of the gap). That passed our check. Against 9 measured levels in insulators, which are less surely assigned, HSE06 gave a value for 7, and was 0.54 eV off on average (8% of the insulator's calculated gap), mostly too low. That missed our marks, but beat predicting no change between like cases. Against 36 measured valence offsets at insulators, HSE06 was 0.73 eV off on average (36% of their size), mostly too low. That missed our marks, but beat predicting no change between like cases. HSE06's isotropic hyperfine couplings were a median of 22% from 9 measured ones. That missed our marks, but beat predicting no change between like cases. This stack's HSE06 barrier for holes from Si into amorphous Al₂O₃, as a mean over its interfaces, is 0.44 eV (14%) under the median of 4 laboratories' measurements, which span 0.8 eV. This stack's HSE06 barrier for electrons from the valence edge of Si into amorphous Al₂O₃, as a mean over its interfaces, is 0.74 eV (22%) under the median of 2 laboratories' measurements. A 4×4 k-mesh moved r²SCAN's formation energies of seven defects by up to 0.03 eV (about 1%) in a stack on Si that is 12 Å wide, and a Si vacancy's by 0.18 eV (about 5%) in one of 11 Å. The search for forms had one round unless the method says two, and it can miss a lower one, above all in a glass. After one round, a harder search put some charge over 0.1 eV lower in r²SCAN in 18 of 70 random defects, by 0.55 eV on average (19% of those formation energies) and up to 1.3. After two, a third round did so in 8 of 50 others, by 0.47 eV on average (23% of those formation energies) and up to 1.0. A state with fewer than two unpaired electrons had our DFT code's light search for lower electronic states, and its standard one lowered none of 180 such states. In 139 defects, VASP's r²SCAN levels on the same structures differed by 0.02 eV on average (0.8% of the first layer's HSE06 gap). In 73 cases drawn at random, a wider search from another seed found a passivated form over 0.1 eV lower in r²SCAN for 21, by up to 3.44 eV (74% of its binding energy). In 69 cases, VASP's r²SCAN binding energy on the same structures differed by 0.03 eV on average (0.5%).", "notes": ["The stack was built round an H atom at this site, so a larger passivant may have less room than one that was there as the insulator grew.", "In each charge the search preferred forms in which the passivant stays as a cap on that atom. One with other bonds can be lower.", "In HSE06 the passivant isn't only a cap, as it also bonds to other atoms: in charge −1, Al127. Such a charge's energies aren't those of one bond.", "With the passivant: None of the other charges that were tried gave HSE06 a deep level in that range. This cell can't show a shallow level."], "conventions": "Edges, levels and orbitals count from each functional's own valence edge of Si, where that layer comes nearest to the bare defect. A built-in field makes that edge vary with depth, which moves any energy that changes the charge. A binding energy is what it takes to remove the passivant, and a reaction energy is negative where passivation gives energy off. An energy at an edge or at mid-gap has the Fermi level there in Si, and each defect in its lowest held charge. Atoms keep their numbers in the clean stack, added ones follow those, and z runs across the layers. Each near atom is at its periodic image nearest the defect, so a bond may cross the cell's edge. An IAO charge is an atom's charge in our DFT code's intrinsic atomic orbitals.", "band_edges_eV": {"HSE06": {"Si": {"valence": 0.0, "conduction": 1.13}, "amorphous Al₂O₃": {"valence": -2.19, "conduction": 3.25}}, "HISS": {"Si": {"valence": 0.0, "conduction": 1.41}, "amorphous Al₂O₃": {"valence": -2.62, "conduction": 3.89}}, "TASK": {"Si": {"valence": 0.0, "conduction": 1.0}, "amorphous Al₂O₃": {"valence": -1.85, "conduction": 4.27}}, "r²SCAN": {"Si": {"valence": 0.0, "conduction": 0.76}, "amorphous Al₂O₃": {"valence": -1.59, "conduction": 2.78}}, "G₀W₀ from HSE06, in the bulk crystal, on HSE06's scale, with no like correction to the defect's levels": {"known_error": "G₀W₀'s edges aren't shown to be better than the hybrids'. It has no vertex terms or vibrations, its gap of Si is 1.41 eV, or 26% over the 1.12 measured at room temperature, and a start from r²SCAN made seven crystals' gaps 6 to 15% narrower.", "Si": {"valence": -0.55, "conduction": 0.86}}}, "binding_energy_eV": {"against a free O atom": {"with both in charge −1": {"HSE06": 6.39, "HISS": 6.54, "r²SCAN": 6.67}, "at the valence edge": {"HSE06": 5.75, "HISS": 5.5, "r²SCAN": 6.29}, "at mid-gap": {"HSE06": 6.36, "HISS": 6.38, "r²SCAN": 6.67}, "at the conduction edge": {"HSE06": 6.39, "HISS": 6.54, "r²SCAN": 6.67}}}, "reaction_energy_at_mid-gap_eV": {"exchanging atoms with O₂ molecules": {"HSE06": -3.65, "HISS": -3.85, "r²SCAN": -3.84}, "from H₂O, giving off H₂": {"HSE06": -1.03, "HISS": -1.09, "r²SCAN": -1.35}}, "effect on the gap of Si": {"bare, it has a deep level in the gap; with the passivant, it has the charge −1 across the gap, as a fixed charge or an ionised acceptor": ["HSE06", "HISS", "r²SCAN"]}, "lowest_held_charges_as_the_Fermi_level_rises_through_that_gap": {"bare": {"HSE06": ["+1", "0", "−1"], "HISS": ["+1", "0", "−1"], "TASK": ["0", "−1"], "r²SCAN": ["0", "−1"]}, "passivated": {"HSE06": ["−1"], "HISS": ["−1"], "r²SCAN": ["−1"]}}, "charge_transition_levels_eV": {"bare": {"+1/0": {"HSE06": 0.05, "HISS": 0.17, "TASK": -0.16, "r²SCAN": -0.2}, "0/−1": {"HSE06": 0.59, "HISS": 0.87, "TASK": 0.46, "r²SCAN": 0.38}}, "passivated": "No deep level was found."}, "agreement_of_the_functionals": {"spread_of_the_binding_energy_at_mid-gap": "0.31 eV, or 5% of HSE06's binding energy", "all_give_the_reaction_with_the_elements_one_sign": true, "all_give_one_effect_on_the_gap": true}, "bare_at_mid-gap_in_HSE06": [{"charge": "0", "net_spin_moment_mu_B": 1, "atoms": [{"atom": "Si97", "bonds_angstrom": {"Si91": 2.3, "Si94": 2.311, "Si98": 2.374}, "bond_angles_degrees": [106.4, 109.3, 120.7], "iao_charge": -0.02, "iao_charge_in_the_clean_stack": 0.07}], "largest_move_of_a_host_atom_angstrom": {"within 5 Å": 0.16, "beyond": 0.05}, "hirshfeld_spins": {"Si97": 0.46}, "hyperfine_couplings_MHz": [{"atom": "Si97", "isotope": "Si-29", "isotropic": -177.2, "principal_values": [-306.4, -113.3, -111.9]}, {"atom": "O216", "isotope": "O-17", "isotropic": -36.9, "principal_values": [-51.9, -29.6, -29.2]}, {"atom": "Si98", "isotope": "Si-29", "isotropic": -29.4, "principal_values": [-39.1, -25.6, -23.6]}, {"atom": "Al127", "isotope": "Al-27", "isotropic": 11.4, "principal_values": [9.0, 9.0, 16.2]}], "localised_orbitals": [{"eV": -0.29, "spin": "up", "filling": 1.0, "share_on_the_near_atoms": 0.63, "largest_shares": {"Si97": 0.28}}, {"eV": 1.05, "spin": "down", "filling": 0.0, "share_on_the_near_atoms": 0.71, "largest_shares": {"Si97": 0.32, "Si98": 0.06}}], "included_correction_for_periodic_images_eV": 0.0}], "passivated_in_HSE06": [{"charge": "−1", "net_spin_moment_mu_B": 0, "atoms": [{"atom": "O256", "bonds_angstrom": {"Si97": 1.591, "Al127": 1.755}, "bond_angles_degrees": [127.8], "iao_charge": -0.9}, {"atom": "Si97", "bonds_angstrom": {"O256": 1.591, "Si91": 2.32, "Si94": 2.323, "Si98": 2.401}, "bond_angles_degrees": [99.6, 103.4, 107.5, 109.2, 114.4, 120.2], "iao_charge": 0.59, "iao_charge_in_the_clean_stack": 0.07}], "new_bonds_angstrom": {"Si97–O256": 1.59, "Al127–O256": 1.76, "Al137–O216": 1.89}, "largest_move_of_a_host_atom_angstrom": {"within 5 Å": 0.53, "beyond": 0.16}, "included_correction_for_periodic_images_eV": 0.04, "near_atoms_angstrom": {"Si97": [0.05, 0.18, -0.77], "O256": [-0.05, -0.18, 0.77], "Al127": [1.05, 0.27, 2.06], "Si98": [1.7, 1.92, -0.67], "Si91": [1.01, -1.62, -1.9], "Si94": [-1.82, 1.24, -1.65], "O109": [1.64, 2.01, 0.97], "O216": [1.41, -1.49, 2.36], "O205": [-0.01, 1.62, 2.69], "O245": [-2.55, 0.24, 2.45], "Al153": [0.64, 3.16, 2.07], "O115": [-2.81, -2.51, 1.2], "Al169": [-1.5, 1.22, 3.48], "Si82": [2.44, -0.27, -3.14], "Si81": [-0.49, 2.54, -3.12], "O230": [2.43, 0.7, 3.23], "O139": [-1.11, -1.63, 3.6], "Al249": [-2.67, -1.63, 2.74], "Al214": [0.38, -2.63, 3.28]}}], "charges_tried_and_not_held_with_the_passivant": {"HSE06": {"0": "a hole lay in the stack's own filled states, wholly or in part"}, "r²SCAN": {"0": "a hole lay in the stack's own filled states, wholly or in part"}}, "run_times": ["r²SCAN relaxation in our DFT code, 6 runs (254 to 255 atoms): 63 to 493 s each on 16 vCPUs (AMD EPYC, Intel Xeon).", "search of the defect's forms with the learned potential PET-MAD, 3 runs (254 to 255 atoms): 288 to 338 s each on 16 vCPUs (AMD EPYC, Intel Xeon).", "r²SCAN single point with a search for lower states in our DFT code, 4 runs (254 to 255 atoms): 123 to 473 s each on 16 vCPUs (AMD EPYC, Intel Xeon).", "r²SCAN rough single points on the proposed forms in our DFT code, 3 runs (254 to 255 atoms): 73 to 124 s each on 16 vCPUs (Intel Xeon, Intel Xeon 6975P-C).", "HSE06 relaxation in our DFT code (255 atoms): 289 s on 16 vCPUs (AMD EPYC).", "HSE06 single point with a search for lower states in our DFT code (255 atoms): 433 s on 32 vCPUs (AMD EPYC).", "HSE06 relaxation in our DFT code, 3 runs (254 atoms): 13 to 22 s each on one H200.", "HSE06 single point with a search for lower states in our DFT code, 3 runs (254 atoms): 31 to 35 s each on one H200.", "HISS single point with a search for lower states in our DFT code, 3 runs (254 atoms): 47 to 60 s each on one H200.", "HISS single point with a search for lower states in our DFT code (255 atoms): 512 s on 32 vCPUs (AMD EPYC).", "TASK single point with a search for lower states in our DFT code, 4 runs (254 to 255 atoms): 87 to 494 s each on 16 vCPUs (AMD EPYC, Intel Xeon).", "r²SCAN relaxation in our DFT code, 5 runs (255 atoms): 11 to 14 s each on one H100.", "relaxations with a learned potential, and not DFT, 2 runs (255 atoms): 8 to 14 s each on one shared H100.", "r²SCAN single point with a search for lower states in our DFT code (255 atoms): 11 s on one H100.", "HSE06 relaxation in our DFT code, 2 runs (255 atoms): 18 to 33 s each on one H100.", "HSE06 single point with a search for lower states in our DFT code (255 atoms): 32 s on one H100.", "HISS single point with a search for lower states in our DFT code (255 atoms): 47 s on one H100."]}